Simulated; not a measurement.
{"formula": "K6MgTe4", "space_group": "P6_3mc", "property": "electric field gradients and quadrupole couplings", "method": {"name": "r²SCAN+rVV10", "program": "dft", "known_error": "In our tests on 74 crystals, 83 quadrupole couplings of various elements lay typically 10% from the measured ones, and within 25% four times in five, though small ones can be far off."}, "notes": ["The gradients are for atoms at rest. Vzz is the tensor's principal value of largest size. A coupling is the size of eQVzz/h, for the isotope's tabulated quadrupole moment Q (Stone, IAEA, INDC(NDS)-0833, 2021). A site's number counts its element's sites in the structure's order.", "Spin–orbit coupling is left out, which can move the gradients at and beside Te. In our tests it moved some heavy elements' by next to nothing, and Bi's in Bi₂Se₃ by over half.", "The remaining notes are on the crystal's structure and ground state.", "The gap in r²SCAN+rVV10 is typically 20 to 30% too narrow, by our tests.", "With spin–orbit coupling a gap in r²SCAN+rVV10 is usually too narrow, so it needn't be nearer the real one than the gap without."], "caution": "Some of these results are doubtful; see the notes after them.", "structure": {"cell": {"a": 11.007, "c": 8.252}, "sites": [["K", "6c", 0.1485, 0.8515, 0], ["K", "6c", 0.476, 0.524, 0.3123], ["Mg", "2b", "1/3", "2/3", 0.6923], ["Te", "2b", "1/3", "2/3", 0.0343], ["Te", "6c", 0.1923, 0.8077, 0.5897]], "relaxed_in": "r²SCAN+rVV10", "starting_structure": "a calculated one from the Alexandria database"}, "values": {"sites": {"K1": {"Vzz_1e21_V_per_m2": -1.43, "asymmetry": 0.93, "isotope": "39K", "quadrupole_coupling_size_MHz": 2.09, "highest_NQR_line_MHz": 1.19}, "K2": {"Vzz_1e21_V_per_m2": -0.97, "asymmetry": 0.37, "isotope": "39K", "quadrupole_coupling_size_MHz": 1.42, "highest_NQR_line_MHz": 0.724}, "Mg": {"Vzz_1e21_V_per_m2": 0.09, "asymmetry": 0.0, "Vzz_axis": "along c (towards a neighbouring Te)", "isotope": "25Mg", "quadrupole_coupling_size_MHz": 0.433, "highest_NQR_line_MHz": 0.13}, "Te1": {"Vzz_1e21_V_per_m2": 5.29, "asymmetry": 0.0}, "Te2": {"Vzz_1e21_V_per_m2": 9.28, "asymmetry": 0.08}}}, "ground_state": {"method": "r²SCAN+rVV10", "program": "dft", "energy_above_hull_meV_per_atom": 0, "magnetic_order": "none"}, "notes_on_the_results": {"notes": ["Where the asymmetry is near 1, Vzz's sign and axis say little."]}, "run_times": {"this_property": ["r²SCAN+rVV10 single point with electric field gradients (22 atoms, 80 k-points): 39 s on 16 vCPUs (Intel Xeon)."]}}